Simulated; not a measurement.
{"material": "P4/nmm LaOF(101) on monolayer InSe", "what": "A dielectric film's permittivity, and the inverse capacitance of its ideal interface, calculated in r²SCAN+rVV10", "check_against_measurements": "The interface capacitance from this method failed its check against measurements, so it is only an ideal, abrupt interface's and shouldn't be taken for a real device's. On six measured capacitors it did worse than guessing, being about 60 m²/F too low for two of amorphous Al₂O₃, for which sapphire stood in, and from 7 too low to 9 too high for the others. The permittivities were far better than guessing, but also missed the bars that were set beforehand: the static one through a few crystals with soft modes, and the electronic one narrowly.", "cell": {"method": "Both lattices are from r²SCAN+rVV10 in VASP, and the channel is strained to fit the film. This is the pair's smallest fit, whose faces needn't be those that would grow. The learned potential PET-MAD, with D3's dispersion, relaxed 32 placings and chose the endings and how the two lie, on a thicker channel that was then cut to one layer. r²SCAN+rVV10 in our DFT code then relaxed the stack to 0.01 eV/Å, within any symmetry that it nearly had, and with the channel's furthest plane of atoms held where that potential left it. The DFT runs have no spin. It wasn't searched for unstable modes, and nothing tests whether the two would react.", "film": {"bulk_lattice_lengths_A": [4.059, 4.059, 5.797], "atoms": 42, "thickness_between_outer_atoms_A": 21.5, "plane_at_the_interface_before_relaxing": "1 O and 1 F"}, "channel": {"bulk_lattice_lengths_A": [4.026, 4.026, 16.891], "atoms": 8, "thickness_between_outer_atoms_A": 5.3, "plane_at_the_interface_before_relaxing": "2 Se", "strain_in_the_plane": "+1.5% and +0.8%"}, "shortest_distance_across": "3.35 Å, from the channel's Se to the film's La"}, "warnings": ["The film meets the channel with a bare cut of its crystal, whose atoms lack neighbours. A real, passivated face may lie further off, and each Å of vacuum adds 11.3 m²/F."], "definitions": "The permittivity is along the film's normal. For a film of thickness t, 1/C per area is t/(ε ε₀) plus this one interface's inverse capacitance, and a capacitor's other interface adds its own. t counts from where the film would begin if all its atoms had the density of its middle, and each Å by which that plane is moved into the film adds 11.29/ε m²/F. A negative value only means that the film acts thinner than t. The added oxide thickness is the same quantity in Å of SiO₂. The channel's quantum capacitance is left out, and is a further term in series, which can be far larger. Here t counts from 1.71 Å above the channel's highest atom. Our DFT code's own output counts t from the input's dielectric_boundary, midway between the two sides, so it prints another value.", "with_relaxed_ions": {"method": "r²SCAN+rVV10, on 7×4 k-points with 0.026 eV of Fermi–Dirac smearing. A charged sheet over the film draws in 3×10¹² electrons per cm², and the values come from a straight line through the potential's change in the film. The ions relax in its field, at 0 K, with the film free along its normal and in shear but clamped in its plane. Constant forces cancel those that the first relaxation left.", "program": "Our DFT code (PAW, 500 eV)", "known_error": "The permittivity was a median of 4% from measurements at room temperature, on 39 crystals, but four of the five measured above 30 came out 18 to 110% too high. The inverse capacitance failed its check, and in trials on about 40 stacks a thicker film, a tighter relaxation or an electrode's finer k-mesh moved it by up to 0.8 m²/F, but for one that then fell into another structure.", "errors_from_the_lines_bend_and_any_leak_alone": {"permittivity": 0.07, "inverse_capacitance_m2_per_F": 0.05}, "static_permittivity": 13.6, "inverse_interface_capacitance_m2_per_F": 4.7, "added_oxide_thickness_A": 1.6}, "with_frozen_ions": {"method": "r²SCAN+rVV10, on 7×4 k-points with 0.026 eV of Fermi–Dirac smearing. A charged sheet over the film draws in 3×10¹² electrons per cm², and the values come from a straight line through the potential's change in the film. The ions are frozen.", "program": "Our DFT code (PAW, 500 eV)", "known_error": "The permittivity was 5% too high on average, against 36 measured crystals. This inverse capacitance wasn't compared with measurements. A k-mesh twice as fine moved it by up to 0.3 m²/F on ten electrodes. VASP repeated it within 0.5 on five of the six stacks that had a value in both codes.", "errors_from_the_lines_bend_and_any_leak_alone": {"permittivity": 0.005, "inverse_capacitance_m2_per_F": 0.06}, "electronic_permittivity": 3.41, "inverse_interface_capacitance_m2_per_F": 6.0, "added_oxide_thickness_A": 2.1}, "bulk_crystal": {"method": "The dielectric response of the film's bulk crystal in r²SCAN+rVV10, along the film's normal, at 0 K and in a fixed cell", "program": "our DFT code", "known_error": "Against measurements, the electronic value was 5% too high on average (41 crystals). The static one was a median of 5% off (43), but up to 60% too high where a mode is soft, and over three times too high in rutile.", "pressure_at_this_lattice_GPa": 0.3, "static_permittivity": 13.5, "electronic_permittivity": 3.42}, "structure": {"about": "As relaxed above. The first 42 atoms are the film's.", "cell_in_the_plane_A": [[4.059, 0.0], [0.0, 7.077]], "symbols": "O F La La O F O F La La O F O F La La O F O F La La O F O F La La O F O F La La O F O F La La O F Se In In Se Se In In Se", "positions_A": "2.03 6.08 35.37; 0.00 2.63 35.37; 0.00 5.12 34.70; 2.03 1.22 34.50; 0.00 0.20 33.76; 2.03 3.75 33.73; 2.03 1.36 32.13; 0.00 4.92 32.16; 4.06 0.34 31.40; 2.03 3.56 31.19; 0.00 2.54 30.46; 2.03 6.07 30.46; 2.03 3.70 28.79; 0.00 0.16 28.79; 0.00 2.67 28.07; 2.03 5.89 27.85; 0.00 4.86 27.13; 2.03 1.33 27.13; 2.03 6.03 25.46; 0.00 2.49 25.46; 0.00 5.00 24.74; 2.03 1.14 24.52; 0.00 0.12 23.80; 2.03 3.65 23.79; 2.03 1.28 22.13; 0.00 4.82 22.13; 0.00 0.25 21.41; 2.03 3.47 21.19; 0.00 2.45 20.47; 2.03 5.98 20.47; 2.03 3.61 18.80; 0.00 0.08 18.80; 4.06 2.58 18.07; 2.03 5.80 17.86; 4.06 4.78 17.13; 2.03 1.23 17.11; 2.03 5.95 15.49; 4.06 2.40 15.53; 4.06 4.93 14.75; 2.03 1.03 14.57; 4.06 0.06 13.86; 2.03 3.52 13.88; 0.00 4.77 6.00; 2.03 3.59 7.23; 2.03 3.59 10.01; 0.00 4.76 11.25; 2.03 1.24 6.00; 0.00 0.05 7.25; 0.00 0.04 10.04; 2.03 1.24 11.22"}, "run_times": ["structure search with the learned potential PET-MAD and D3 (58 atoms): 140 s on 16 vCPUs (AMD EPYC).", "r²SCAN+rVV10 relaxation of the stack in our DFT code (50 atoms): 133 s on 16 vCPUs (AMD EPYC).", "r²SCAN+rVV10 gating of the stack with frozen ions in our DFT code (50 atoms): 165 s on 16 vCPUs (AMD EPYC).", "r²SCAN+rVV10 gating of the stack with relaxed ions in our DFT code (50 atoms): 1,105 s on 16 vCPUs (AMD EPYC).", "r²SCAN+rVV10 dielectric response of the bulk crystal in our DFT code (6 atoms): 29 s on 16 vCPUs (AMD EPYC)."]}